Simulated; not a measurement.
{"formula": "Zr2ON2", "space_group": "P1", "property": "relaxed structure and formation energy", "method": {"name": "r²SCAN", "program": "dft", "known_error": "On compounds other than oxides and halides in our tests, it missed measured formation enthalpies by 0.06 eV per atom and volumes by 1.6% on average. Its competing phases and elements may have used any of our builds. Put on one zero, their energies agreed within 0.13 meV per atom in nine of ten, but about one magnetic run in fifty ended in another state."}, "notes": ["A learned potential took the relaxation's first steps, and DFT finished it. No distortion of lower symmetry was looked for, except any that an order of spins or orbitals brings, so the crystal may be unstable against one.", "The hull is built from a list of measured and predicted phases of these elements, in the same method. Most of those were relaxed by a learned potential and then loosely by DFT, which in a few left the potential's cell as it was.", "In our tests the cohesive energies of 22 transition metals missed by 0.4 eV per atom on average, and a compound carries its elements' errors in proportion.", "A label such as Zr1 counts that element's sites, in the structure's order.", "The formation energy is relative to ω-Zr (lower in r²SCAN than its usual form), O₂ molecules and N₂ molecules.", "The gap in r²SCAN is typically 20 to 30% too narrow, by our tests."], "values": {"formation_energy_eV_per_atom": -2.4, "energy_above_hull_meV_per_atom": 0, "cohesive_energy_eV_per_atom": 7.16, "band_gap_eV": 2.11, "gap_is_direct": false, "least_direct_gap_eV": 2.21, "density_g_per_cm3": 5.76, "volume_Å3_per_atom": 13.05, "magnetic_order": "none", "dimensions_of_bonding": 3, "is_polar": true, "nearest_neighbours_Å": {"Zr–N": 2.08, "Zr–O": 2.13}, "neighbours": {"Zr1 and Zr3": "3 N at 2.08 to 2.21 Å and 3 O at 2.15 to 2.30 Å", "Zr2, Zr4, Zr5, Zr6, Zr11 and Zr13": "4 N at 2.10 to 2.23 Å and 2 O at 2.23 to 2.30 Å", "Zr7 and Zr14": "2 O at 2.13 to 2.25 Å and 4 N at 2.15 to 2.28 Å", "Zr8, Zr10 and Zr15": "5 N at 2.14 to 2.30 Å and 1 O at 2.21 to 2.25 Å", "Zr9": "4 N at 2.15 to 2.27 Å and 2 O at 2.16 and 2.18 Å", "Zr12": "3 N (1 at 2.11, 1 at 2.14 and 1 at 2.24 Å) and 3 O (1 at 2.13, 1 at 2.17 and 1 at 2.23 Å)", "Zr16": "4 N at 2.10 to 2.23 Å and 2 O at 2.17 and 2.24 Å", "O1, O2, O3, O4, O5, O7 and O8": "4 Zr at 2.13 to 2.30 Å", "O6": "4 Zr at 2.17 to 2.30 Å", "N1, N2, N3, N5, N6, N9, N10, N12, N13, N14, N15 and N16": "4 Zr at 2.08 to 2.30 Å", "N4, N7, N8 and N11": "4 Zr at 2.11 to 2.22 Å"}, "shortest_distances_of_other_pairs_Å": {"Zr–Zr": 3.22}, "lowest_mixture_of_other_formulas": [{"formula": "Zr3O3N2", "space_group": "Cm", "share_of_atoms": 0.533, "formation_energy_eV_per_atom": -2.903, "structure_is_from": "the Materials Project"}, {"formula": "Zr3N4", "space_group": "Pnma", "share_of_atoms": 0.467, "formation_energy_eV_per_atom": -1.806, "structure_is_from": "the Materials Project"}], "energy_above_that_mixture_meV_per_atom": -9}, "structure": {"cell": {"a": 8.778, "b": 8.787, "c": 8.788, "alpha": 109.43, "beta": 109.45, "gamma": 109.49}, "sites": [["Zr", "1a", 0, 0, 0], ["Zr", "1a", 0.0086, 0.5193, 0.5016], ["Zr", "1a", 0.0429, 0.2254, 0.7486], ["Zr", "1a", 0.2238, 0.695, 0.9692], ["Zr", "1a", 0.2523, 0.9665, 0.7051], ["Zr", "1a", 0.2632, 0.4754, 0.2249], ["Zr", "1a", 0.284, 0.258, 0.4652], ["Zr", "1a", 0.4683, 0.7306, 0.6819], ["Zr", "1a", 0.4986, 0.4368, 0.9308], ["Zr", "1a", 0.5101, 0.9445, 0.4347], ["Zr", "1a", 0.5323, 0.2269, 0.2615], ["Zr", "1a", 0.7156, 0.1856, 0.961], ["Zr", "1a", 0.7397, 0.9658, 0.2121], ["Zr", "1a", 0.7526, 0.4738, 0.7131], ["Zr", "1a", 0.7825, 0.7568, 0.4586], ["Zr", "1a", 0.9572, 0.7129, 0.1729], ["O", "1a", 0.0149, 0.9683, 0.7528], ["O", "1a", 0.0252, 0.0089, 0.2613], ["O", "1a", 0.2171, 0.7118, 0.2285], ["O", "1a", 0.4823, 0.2143, 0.9899], ["O", "1a", 0.5255, 0.519, 0.7291], ["O", "1a", 0.7929, 0.2456, 0.2444], ["O", "1a", 0.9762, 0.2431, 0.9714], ["O", "1a", 0.9763, 0.4265, 0.7045], ["N", "1a", 0.0291, 0.7391, 0.4437], ["N", "1a", 0.203, 0.4574, 0.4399], ["N", "1a", 0.2399, 0.2012, 0.6711], ["N", "1a", 0.2578, 0.7451, 0.7586], ["N", "1a", 0.2823, 0.2322, 0.1981], ["N", "1a", 0.2941, 0.4863, 0.9876], ["N", "1a", 0.4803, 0.9411, 0.173], ["N", "1a", 0.4917, 0.9882, 0.6867], ["N", "1a", 0.5129, 0.2054, 0.4924], ["N", "1a", 0.522, 0.7008, 0.4526], ["N", "1a", 0.7073, 0.7034, 0.1808], ["N", "1a", 0.7226, 0.9286, 0.945], ["N", "1a", 0.7435, 0.5076, 0.4793], ["N", "1a", 0.7639, 0.4377, 0.9543], ["N", "1a", 0.7898, 0.0246, 0.4901], ["N", "1a", 0.9926, 0.7476, 0.9443]], "relaxed_in": "r²SCAN", "before_relaxation": {"source": "a calculated one from the Materials Project", "space_group": "P1", "cell": {"a": 8.782, "b": 8.791, "c": 8.792, "alpha": 109.43, "beta": 109.46, "gamma": 109.48}, "sites": [["Zr", "1a", 0, 0, 0], ["Zr", "1a", 0.0086, 0.5193, 0.5016], ["Zr", "1a", 0.043, 0.2254, 0.7487], ["Zr", "1a", 0.2239, 0.695, 0.9692], ["Zr", "1a", 0.2523, 0.9665, 0.705], ["Zr", "1a", 0.2632, 0.4754, 0.2248], ["Zr", "1a", 0.2841, 0.258, 0.4651], ["Zr", "1a", 0.4683, 0.7306, 0.6818], ["Zr", "1a", 0.4987, 0.4367, 0.9307], ["Zr", "1a", 0.5101, 0.9445, 0.4347], ["Zr", "1a", 0.5323, 0.2269, 0.2614], ["Zr", "1a", 0.7156, 0.1855, 0.9611], ["Zr", "1a", 0.7398, 0.9658, 0.2122], ["Zr", "1a", 0.7527, 0.4737, 0.713], ["Zr", "1a", 0.7825, 0.7568, 0.4586], ["Zr", "1a", 0.9572, 0.7129, 0.1728], ["O", "1a", 0.0151, 0.9683, 0.7529], ["O", "1a", 0.0253, 0.0089, 0.2613], ["O", "1a", 0.2171, 0.7118, 0.2284], ["O", "1a", 0.4823, 0.2142, 0.9899], ["O", "1a", 0.5255, 0.519, 0.7289], ["O", "1a", 0.7931, 0.2457, 0.2445], ["O", "1a", 0.9763, 0.2431, 0.9716], ["O", "1a", 0.9764, 0.4265, 0.7045], ["N", "1a", 0.0291, 0.739, 0.4436], ["N", "1a", 0.2032, 0.4575, 0.44], ["N", "1a", 0.2401, 0.2013, 0.6711], ["N", "1a", 0.2579, 0.7451, 0.7587], ["N", "1a", 0.2824, 0.2322, 0.1981], ["N", "1a", 0.2942, 0.4862, 0.9877], ["N", "1a", 0.4804, 0.941, 0.173], ["N", "1a", 0.4916, 0.9881, 0.6865], ["N", "1a", 0.5129, 0.2053, 0.4923], ["N", "1a", 0.522, 0.7008, 0.4525], ["N", "1a", 0.7073, 0.7034, 0.1806], ["N", "1a", 0.7226, 0.9287, 0.945], ["N", "1a", 0.7435, 0.5077, 0.4793], ["N", "1a", 0.7638, 0.4376, 0.9542], ["N", "1a", 0.7899, 0.0246, 0.4901], ["N", "1a", 0.9926, 0.7475, 0.9443]]}}, "notes_on_the_results": {"notes": ["Through its 1 to 3 O and 3 to 5 N, each Zr shares edges with 6 Zr, and corners with 6 Zr (Zr–N/O–Zr 121 to 129°).", "Another structure of this formula, one from the Materials Project in space group P1 too, lies 4 meV per atom below the crystal, which counts as a tie, and has nearly the same volume.", "No moments survive from a start with parallel spins.", "The band gap is indirect, from the zone-boundary point k = (−0.5, 0.5, 0.5) to Γ. The least direct gap lies at Γ. Here k is in the reciprocal axes of the conventional cell."]}, "run_times": {"relaxation_and_ground_state": ["The learned potential PET-MAD, first guess at the structure, which DFT may not use (40 atoms): 17 s on 4 vCPUs (AMD EPYC).", "r²SCAN single point, 2 runs (40 atoms): 28 s (3×3×3 k-mesh, spin-polarised) and 46 s (96 k-points) on 16 vCPUs (AMD EPYC).", "r²SCAN relaxation (40 atoms, 3×3×3 k-mesh, 6 steps): 29 s on 16 vCPUs (AMD EPYC).", "r²SCAN single point with band energies, 2 runs (40 atoms, 3×3×3 k-mesh): 34 s (bands at 34 k-points) and 69 s (bands at 127 k-points) on 16 vCPUs (AMD EPYC).", "Together these used 56 vCPU-minutes."]}}